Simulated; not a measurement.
{"material": "amorphous Ti₇₁Nb₂₉ oxide", "nominal_atomic_percent": {"Nb": 9.22, "O": 68.2, "Ti": 22.58}, "how_its_cells_were_made": "The learned potential PET-MAD-S 1.6 cooled 6 melts of about 101 atoms (starting temperature 3400 to 3700 K) at 74 to 81 K/ps, with its pressure corrected to DFT's, to 45% of their starting temperature, and then to 300 K in a few ps. VASP, in r²SCAN+rVV10 without spin, then relaxed each glass's atoms and volume at 0 K. Springs kept the hot anions from pairing. So fast a quench leaves more disorder than a real glass has, and the composition may really crystallise or unmix.", "cell": "Number 1 of 6. One cell's values scatter about the glass's.", "atoms_in_the_cell": {"Nb": 10, "O": 71, "Ti": 23}, "structure": {"method": "A learned potential's quench, last relaxed in r²SCAN+rVV10 by our DFT code.", "cubic_cell_side_angstrom": 10.718, "positions_angstrom": {"Nb": [[1.75, 5.17, 2.3], [9.7, 8.05, 8.34], [0.91, 3.62, 7.69], [1.95, 7.89, 4.38], [6.24, 5.72, 3.15], [5.85, 9.21, 0.1], [2.37, 2.18, 3.01], [7.46, 4.27, 7.15], [9.8, 1.65, 1.23], [2.82, 9.04, 9.52]], "O": [[8.1, 1.07, 1.84], [9.43, 2.83, 2.97], [3.3, 1.52, 1.24], [3.43, 6.99, 9.21], [4.39, 1.29, 7.37], [10.16, 10.2, 2.98], [9.09, 4.04, 8.25], [1.19, 3.73, 3.58], [9.58, 3.45, 0.65], [4.17, 10.56, 9.76], [0.78, 1.61, 2.1], [10.21, 10.64, 0.33], [8.96, 1.63, 9.8], [7.13, 4.26, 2.43], [7.05, 10.05, 3.51], [3.42, 2.54, 4.66], [10.05, 8.03, 1.17], [3.93, 8.44, 0.47], [4.41, 4.8, 7.55], [3.88, 8.7, 3.82], [5.18, 10.31, 1.73], [9.03, 8.09, 4.61], [10.21, 6.42, 9.53], [3.79, 2.54, 9.75], [10.36, 7.05, 6.89], [10.01, 9.86, 8.25], [4.86, 4.63, 0.07], [6.15, 2.03, 0.41], [6.99, 10.56, 10.37], [8.35, 5.48, 0.37], [7.95, 5.52, 5.92], [5.22, 4.76, 4.36], [0.71, 4.34, 9.57], [2.57, 3.07, 7.48], [0.23, 4.24, 6.08], [1.85, 5.67, 7.81], [8.06, 6.59, 2.59], [6.49, 1.47, 4.47], [8.06, 8.01, 7.3], [0.07, 1.9, 7.74], [0.39, 1.53, 4.77], [5.83, 9.05, 8.8], [1.11, 8.11, 9.38], [8.86, 0.09, 5.59], [9.44, 4.92, 4.09], [1.72, 8.62, 2.57], [0.56, 6.68, 4.45], [6.99, 5.58, 8.4], [6.32, 7.46, 4.29], [3.4, 9.17, 7.74], [6.34, 3.02, 8.75], [8.23, 7.99, 9.7], [2.37, 5.93, 0.48], [5.95, 7.18, 10.3], [5.34, 7.22, 6.98], [6.06, 3.14, 6.3], [5.4, 9.77, 6.0], [10.68, 5.47, 1.8], [2.73, 6.3, 3.28], [7.2, 8.55, 1.41], [6.99, 0.71, 7.73], [0.92, 1.88, 10.31], [5.04, 6.4, 1.98], [3.2, 7.26, 5.76], [1.05, 9.33, 5.23], [2.08, 10.07, 0.67], [5.19, 2.38, 2.69], [3.04, 3.75, 1.95], [2.78, 0.3, 3.33], [8.62, 2.78, 5.92], [1.71, 10.67, 9.01]], "Ti": [[10.47, 10.57, 4.75], [3.36, 9.75, 2.23], [9.55, 4.66, 9.88], [3.64, 6.35, 7.41], [5.15, 2.9, 4.55], [6.72, 7.42, 8.34], [1.45, 6.18, 9.54], [4.41, 6.33, 0.2], [2.59, 1.14, 10.29], [0.32, 9.48, 1.53], [10.18, 3.22, 4.67], [6.45, 0.87, 2.55], [9.03, 4.61, 2.25], [7.68, 8.44, 3.41], [8.47, 7.3, 0.7], [7.56, 1.25, 6.01], [4.66, 2.91, 0.78], [7.19, 1.47, 9.51], [4.92, 8.21, 5.34], [4.57, 2.98, 8.05], [10.66, 0.71, 9.09], [4.9, 10.34, 7.71], [9.6, 6.51, 5.28]]}}, "density": {"method": "The volume that VASP's r²SCAN+rVV10 gave after the learned potential's quench.", "known_error": "It was 4% from the measured density (root mean square) in 45 oxide glasses and dense films.", "g_per_cm3": 4.27}, "thermal_conductivity": {"method": "Calculated by the harmonic theory of Allen and Feldman, in r²SCAN+rVV10 without spin, by our plane-wave PAW DFT code. That relaxed the cell's atoms again at its volume, to 0.003 eV/Å, and found its force constants by perturbation theory, at 500 eV and Γ. They were interpolated to 4×4×4 wavevectors, with the long-ranged forces of the Born charges. A mode's diffusivity sums its couplings to the others by the heat flux, and we gave that sum's delta function a Gaussian's standard deviation of 1.2 meV, which is four spacings of the lower half of the modes. The modes have Bose–Einstein statistics, and the structure is frozen at every temperature. Anharmonicity, the long free paths of sound waves, any electrons' heat and a film's interfaces are left out.", "known_error": "It usually reads low, and it failed its check on films. For about 55 bulk oxide glasses at room temperature, it gave a median 0.8 of the measured value, and 0.65 to 1.1 for eight in ten. About a quarter of those were measured as diffusivities, which we multiplied by our own heat capacities. For 19 oxide and nitride films the median was 0.8 too, but that range was 0.5 to 1.6, and it predicted the changes between one laboratory's films no better than assuming none. In–Zn and In–Ga–Zn oxides read 0.45 to 0.75, and no oxide of Hf or Zr could be checked. Other temperatures are nearly unchecked, and the cold values can be much lower still, as Si₃N₄'s was at 100 K.", "cautions": ["Some of these results are doubtful; see the notes after them."], "at_300_k_w_per_m_k": 1.08, "along_x_y_and_z_at_300_k_w_per_m_k": [1.05, 1.16, 1.02], "by_temperature_w_per_m_k": {"100 K": 0.503, "150 K": 0.719, "200 K": 0.877, "250 K": 0.992, "300 K": 1.08, "400 K": 1.18, "500 K": 1.25, "600 K": 1.28}, "notes_on_the_results": {"cautions": ["In this cell, some interpolated modes away from Γ are imaginary, and are left out."]}}, "dielectric_response": {"method": "Perturbation theory in r²SCAN+rVV10 by our DFT code, on a shifted 2×2×2 mesh, with the ions' part from the harmonic modes at Γ. One soft mode can dominate that part in a cell.", "known_error": "These weren't themselves checked against measurements. In 356 oxide cells both constants were a median 2% above those of a method in VASP, whose static constant erred by about 25% against measured oxides. That one was 1.6 to 1.8 times too high for five of nine films with much La or Zr, and only 0.4 to 0.6 of the four highest measured constants, those of Nb₂O₅, SrTa₂O₆, LaLuO₃ and a bismuth borate.", "electronic_dielectric_constant": 5.49, "static_dielectric_constant": 39.4, "mean_born_charges_e": {"Nb": 6.39, "O": -2.65, "Ti": 5.41}}, "run_times": ["r²SCAN+rVV10 relaxation, perturbation theory with a field and Allen–Feldman sums in our DFT code (104 atoms): 621 s on 16 vCPUs (AMD EPYC)."]}